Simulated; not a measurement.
{"material": "amorphous SiO₂/largely crystalline HfO₂ with an oxide layer of 75% Ti and 25% W", "family": "dipole layers between amorphous silica and largely crystalline hafnia", "design": {"dopant": "W", "codopant": "Ti", "share": 75}, "added_cations_1e14_per_cm2": {"Ti": 5.44, "W": 1.81}, "method": "Learned potentials made this structure. NEP89 quenched the two films, and PET-MAD relaxed them, and then, with every mass set to 25 u, melted the middle of the stack at 5000 K, held it at 3200 K for 4.5 ps, cooled it to 1400 K in 9 ps and then to 100 K, and relaxed it. r²SCAN at 500 eV (PAW, Γ point, dipole correction) then relaxed it for up to 12 steps, towards 0.12 eV/Å. Atoms tagged 0 stayed where the potentials put them, and those tagged 2 moved as one body. The undoped stacks' and crystalline oxides' values were calculated beforehand in the DFT code, with the same PAW files. A threshold shift is the vacuum step of a blank, which is the same stack with a layer of HfO₂, less this stack's.", "check_against_measurements": "This method missed its check: for six elements, differences between mean shifts were 0.32 V off, where 0.25 was allowed and predicting no change gives 0.44. That supports a large change's direction, and not its size. The other quantities are unchecked. Measured with Ti alone, in other stacks: about +0.25 V for 1 nm of its oxide (Maeng et al., Applied Physics Letters 96, 082905, 2010). No measured shift was compared for W.", "limits": "There is no silicon channel, gate metal or fixed charge, and the layer was put at the interface by hand. The potentials have no explicit long-range electrostatics. PET-MAD's energies favour large dipoles more than r²SCAN's do, so it probably exaggerates differences between layers. The slab's free faces can set its gap. The melt's height is fixed by an assumed volume for each oxide, which the added thickness mostly repeats.", "note": "This is one small glass. Its step scatters from glass to glass by 0.6 to 1.2 V, depending on the layer, so only the mean of many is a prediction. A state's shares are as the DFT code divides it among the atoms, and another division would give other shares.", "zero_of_the_shifts": "The blank only adds HfO₂ to HfO₂, which should shift nothing, yet its vacuum step lies 0.26 ± 0.05 V from that of the stack with no layer, for an unknown cause. So the zero of these shifts is unsure by about that much, and those from the blank were mostly more negative than the measured ones. This layer's mean shift is negative from the blank and positive from the stack with no layer, so the calculation doesn't show which way it moves a threshold.", "threshold_shift_of_all_cells_V": {"mean": -0.244, "standard_error": 0.078, "cells": 125, "mean_from_the_stack_with_no_layer": 0.011}, "r2SCAN": {"vacuum_step_hafnia_less_silica_eV": -2.212, "slab_gap_eV": 2.346, "highest_filled_state_shares": {"O": 0.93, "Si": 0.04, "Hf": 0.0, "Ti": 0.03, "W": 0.0}, "lowest_empty_state_shares": {"O": 0.29, "Si": 0.01, "Hf": 0.02, "Ti": 0.44, "W": 0.25}, "threshold_shift_V": 0.209, "largest_force_left_eV_per_angstrom": 0.666, "dopants": {"Ti": {"effective_coordination_number": 4.26, "oxygen_bond_angstrom": 1.873, "share_of_its_oxygens_on_Si": 0.4, "share_of_its_oxygens_on_Hf": 0.44}, "W": {"effective_coordination_number": 4.64, "oxygen_bond_angstrom": 1.856, "share_of_its_oxygens_on_Si": 0.18, "share_of_its_oxygens_on_Hf": 0.55}}, "Si_O_Si_bridges": 42, "oxygens_on_one_Si": 13, "O_O_bonds": 0}, "structure_from_the_learned_potentials": {"cell_angstrom": [10.5, 10.5, 30.0], "elements": "O O Si O Si Si Si O O O O Si O O O O O O O Si O Si O Si O Si Si O O Si O Si O O O O O Si O O Si O Si Si O O Si O O O O Si Si O O O Si O Si O O O O O O O O Si O Si Si O Hf O O Hf O Hf O O Hf O Hf O O O O O Hf Hf O O Hf O O O O Hf O O Hf O O O O O O O Hf Hf O O O O Hf O Hf O Hf Hf O O Hf Hf Hf O O Hf O O Hf O Hf O O O O Hf O Hf O O O O Ti O O O O O O O O O W O Ti O O Ti O O Ti O Ti W Ti O O O", "tags": "01110001101101101001010101101101101111000100010111111011000110001001110122111111122221211221121121211211112212212122222112221121222221112211212111111111111111111111111111", "positions_angstrom": [[1.367, 3.552, 9.188], [0.564, 5.381, 11.019], [6.93, 4.797, 9.68], [5.986, 4.732, 14.826], [2.68, 0.043, 7.392], [1.785, 3.06, 7.691], [7.221, 2.867, 6.076], [1.239, 9.46, 17.767], [9.049, 9.401, 11.34], [1.906, 1.447, 7.624], [3.067, 8.549, 13.392], [3.778, 7.622, 12.282], [5.672, 4.278, 8.779], [1.467, 10.092, 14.61], [5.166, 7.135, 12.925], [3.459, 10.0, 8.738], [0.65, 6.34, 13.54], [0.466, 3.497, 6.766], [2.461, 7.602, 8.718], [9.174, 2.564, 13.834], [6.526, 1.433, 5.675], [0.95, 8.036, 17.015], [8.234, 2.994, 7.428], [7.611, 10.054, 10.735], [9.153, 5.465, 6.698], [6.448, 3.142, 14.74], [5.507, 1.203, 12.714], [6.089, 9.77, 6.909], [6.421, 0.394, 11.697], [2.596, 8.952, 14.857], [8.081, 5.749, 9.017], [0.11, 9.333, 11.063], [8.306, 9.899, 17.577], [5.876, 3.805, 6.289], [9.987, 1.205, 14.172], [0.754, 7.962, 11.601], [6.306, 5.69, 10.864], [0.942, 3.839, 10.681], [10.291, 7.312, 8.012], [7.688, 7.738, 7.487], [4.943, 3.433, 7.6], [6.888, 8.51, 11.242], [8.811, 6.591, 7.819], [9.366, 3.856, 6.546], [3.839, 0.305, 6.245], [3.851, 8.434, 10.883], [5.399, 0.698, 6.641], [2.251, 3.495, 11.557], [10.198, 2.877, 10.924], [6.078, 2.639, 13.278], [2.807, 6.343, 12.032], [1.198, 6.494, 12.017], [8.644, 2.416, 10.931], [5.242, 8.067, 8.699], [7.69, 3.539, 10.316], [9.227, 5.615, 15.792], [3.756, 8.474, 9.27], [8.5, 3.417, 5.157], [6.584, 8.789, 8.076], [4.07, 1.714, 12.093], [1.058, 6.694, 17.943], [1.533, 9.385, 7.096], [3.312, 3.668, 7.389], [7.314, 9.8, 9.125], [1.935, 7.793, 15.747], [0.505, 9.265, 9.489], [5.182, 1.82, 7.832], [0.845, 0.585, 13.519], [8.426, 0.997, 10.304], [3.012, 2.751, 12.724], [1.046, 8.33, 8.275], [1.826, 1.93, 13.596], [8.379, 9.555, 23.309], [4.881, 0.49, 24.836], [8.464, 6.726, 21.289], [9.306, 3.88, 17.116], [1.353, 9.313, 21.076], [6.785, 8.089, 20.671], [9.969, 8.128, 16.387], [8.616, 7.472, 19.055], [10.314, 2.71, 20.628], [10.126, 5.422, 23.028], [1.374, 4.303, 23.313], [3.129, 0.167, 23.024], [3.127, 5.414, 23.018], [0.788, 0.033, 12.008], [10.129, 0.172, 23.016], [6.619, 3.717, 19.456], [4.854, 4.862, 19.494], [6.628, 6.89, 24.409], [1.376, 0.489, 24.837], [4.95, 9.088, 21.125], [4.765, 10.456, 19.392], [1.374, 2.931, 24.787], [4.686, 3.992, 21.239], [8.084, 3.005, 15.04], [4.873, 2.932, 24.791], [8.404, 7.248, 17.053], [3.126, 2.888, 22.831], [8.48, 3.927, 21.213], [6.806, 2.303, 20.804], [8.376, 5.742, 24.843], [8.258, 9.301, 21.238], [1.392, 4.093, 21.101], [5.767, 8.506, 18.728], [1.361, 1.48, 21.002], [10.127, 8.145, 22.83], [6.627, 8.143, 22.826], [8.078, 5.357, 19.843], [10.128, 6.892, 24.415], [4.878, 5.741, 24.832], [6.227, 6.223, 20.111], [10.129, 2.896, 22.829], [1.09, 6.834, 20.648], [3.128, 6.887, 24.406], [3.128, 8.14, 22.822], [10.129, 1.639, 24.411], [6.629, 0.171, 23.019], [6.629, 1.637, 24.414], [3.072, 2.518, 20.707], [8.686, 1.498, 20.641], [8.379, 0.489, 24.837], [1.378, 9.554, 23.308], [3.128, 1.637, 24.415], [1.566, 5.354, 19.361], [4.899, 1.45, 20.823], [8.377, 8.184, 24.783], [2.913, 7.981, 20.742], [4.877, 8.182, 24.78], [8.38, 2.931, 24.785], [4.877, 4.299, 23.312], [6.629, 5.418, 23.021], [8.378, 4.306, 23.314], [10.093, 3.877, 13.686], [8.458, 2.176, 17.744], [7.985, 5.318, 17.799], [1.38, 8.182, 24.781], [4.879, 9.553, 23.308], [3.173, 9.175, 19.243], [9.922, 8.142, 20.705], [1.38, 5.741, 24.838], [3.033, 1.1, 19.15], [6.623, 2.892, 22.834], [3.439, 6.341, 19.69], [2.068, 3.071, 15.374], [3.4, 3.704, 13.992], [8.213, 6.334, 13.091], [5.202, 4.823, 17.431], [4.45, 6.939, 16.068], [0.5, 3.309, 16.241], [2.825, 4.65, 16.196], [5.617, 2.407, 15.898], [6.784, 8.063, 16.207], [3.046, 3.871, 19.121], [4.512, 5.207, 15.883], [3.843, 9.468, 15.78], [9.578, 5.63, 13.998], [8.349, 2.305, 12.522], [9.972, 9.842, 19.543], [5.312, 8.632, 16.96], [5.281, 0.049, 17.332], [0.087, 1.492, 18.838], [1.375, 0.006, 19.311], [6.857, 0.617, 19.44], [6.767, 6.983, 12.04], [8.7, 0.611, 18.742], [4.558, 0.86, 15.808], [5.12, 0.437, 14.111], [2.957, 1.733, 16.109], [10.124, 4.318, 19.04]]}, "structure_after_r2SCAN": {"cell_angstrom": [10.5, 10.5, 30.0], "elements": "O O Si O Si Si Si O O O O Si O O O O O O O Si O Si O Si O Si Si O O Si O Si O O O O O Si O O Si O Si Si O O Si O O O O Si Si O O O Si O Si O O O O O O O O Si O Si Si O Hf O O Hf O Hf O O Hf O Hf O O O O O Hf Hf O O Hf O O O O Hf O O Hf O O O O O O O Hf Hf O O O O Hf O Hf O Hf Hf O O Hf Hf Hf O O Hf O O Hf O Hf O O O O Hf O Hf O O O O Ti O O O O O O O O O W O Ti O O Ti O O Ti O Ti W Ti O O O", "tags": "01110001101101101001010101101101101111000100010111111011000110001001110122111111122221211221121121211211112212212122222112221121222221112211212111111111111111111111111111", "positions_angstrom": [[1.367, 3.552, 9.188], [0.367, 5.042, 11.13], [6.984, 4.721, 9.639], [5.772, 4.054, 14.937], [2.68, 0.043, 7.392], [1.785, 3.06, 7.691], [7.221, 2.867, 6.076], [0.658, 8.863, 17.807], [9.012, 9.324, 11.317], [1.906, 1.447, 7.624], [2.795, 8.153, 13.355], [3.647, 7.41, 12.196], [5.672, 4.278, 8.779], [1.246, 9.75, 14.613], [5.06, 6.961, 12.823], [3.459, 10.0, 8.738], [0.607, 6.123, 13.528], [0.466, 3.497, 6.766], [2.461, 7.602, 8.718], [9.205, 2.414, 13.862], [6.526, 1.433, 5.675], [0.555, 7.467, 16.968], [8.234, 2.994, 7.428], [7.501, 9.842, 10.786], [9.153, 5.465, 6.698], [6.374, 2.535, 14.819], [5.293, 0.721, 12.727], [6.089, 9.77, 6.909], [6.136, -0.2, 11.747], [2.313, 8.528, 14.827], [8.081, 5.749, 9.017], [0.048, 9.126, 11.024], [7.86, 9.213, 17.637], [5.876, 3.805, 6.289], [9.84, 0.918, 13.881], [0.495, 7.637, 11.44], [6.41, 5.408, 10.983], [0.876, 3.57, 10.689], [10.291, 7.312, 8.012], [7.688, 7.738, 7.487], [4.943, 3.433, 7.6], [7.024, 8.128, 11.154], [8.811, 6.591, 7.819], [9.366, 3.856, 6.546], [3.839, 0.305, 6.245], [3.78, 8.358, 10.888], [5.399, 0.698, 6.641], [2.144, 3.24, 11.625], [10.204, 2.489, 10.808], [6.202, 1.912, 13.366], [2.672, 6.153, 11.824], [1.059, 6.245, 11.965], [8.588, 2.381, 10.974], [5.242, 8.067, 8.699], [7.819, 3.439, 10.082], [9.088, 5.01, 15.912], [3.756, 8.474, 9.27], [8.5, 3.417, 5.157], [6.584, 8.789, 8.076], [4.028, 1.533, 12.061], [0.724, 6.1, 17.861], [1.533, 9.385, 7.096], [3.312, 3.668, 7.389], [7.314, 9.8, 9.125], [1.636, 7.408, 15.756], [0.505, 9.265, 9.489], [5.182, 1.82, 7.832], [0.782, 0.271, 13.458], [8.047, 0.936, 10.74], [2.941, 2.484, 12.761], [1.046, 8.33, 8.275], [1.788, 1.583, 13.597], [7.793, 8.87, 23.29], [4.295, -0.195, 24.817], [7.831, 6.107, 21.185], [8.876, 3.218, 17.128], [0.81, 8.666, 21.074], [6.156, 7.399, 20.708], [9.618, 7.486, 16.202], [8.485, 6.655, 18.93], [9.755, 2.076, 20.636], [9.54, 4.738, 23.009], [0.788, 3.618, 23.294], [2.543, -0.518, 23.006], [2.541, 4.729, 22.999], [0.862, -0.31, 11.98], [9.543, -0.513, 22.998], [6.084, 3.066, 19.375], [4.327, 4.195, 19.378], [6.043, 6.205, 24.391], [0.791, -0.196, 24.818], [4.345, 8.422, 21.13], [4.206, 9.815, 19.363], [0.788, 2.246, 24.768], [4.167, 3.345, 21.177], [8.042, 2.567, 15.086], [4.288, 2.247, 24.772], [8.085, 6.568, 16.985], [2.54, 2.203, 22.812], [7.895, 3.315, 21.186], [6.222, 1.695, 20.77], [7.79, 5.057, 24.824], [7.638, 8.617, 21.181], [0.844, 3.452, 21.09], [5.28, 7.918, 18.73], [0.799, 0.844, 21.012], [9.541, 7.46, 22.811], [6.042, 7.459, 22.808], [7.574, 4.708, 19.74], [9.542, 6.208, 24.396], [4.292, 5.056, 24.813], [5.714, 5.594, 19.882], [9.543, 2.211, 22.81], [0.536, 6.202, 20.599], [2.543, 6.202, 24.387], [2.542, 7.455, 22.803], [9.543, 0.954, 24.392], [6.044, -0.514, 23.0], [6.043, 0.952, 24.396], [2.521, 1.891, 20.679], [8.122, 0.883, 20.67], [7.793, -0.196, 24.818], [0.792, 8.869, 23.29], [2.542, 0.952, 24.396], [1.049, 4.746, 19.317], [4.338, 0.8, 20.805], [7.791, 7.499, 24.764], [2.367, 7.344, 20.705], [4.291, 7.497, 24.761], [7.794, 2.246, 24.766], [4.291, 3.614, 23.293], [6.043, 4.734, 23.002], [7.792, 3.621, 23.296], [10.373, 3.544, 14.102], [7.956, 1.517, 17.74], [7.48, 4.633, 17.671], [0.794, 7.498, 24.762], [4.293, 8.868, 23.29], [2.658, 8.502, 19.197], [9.37, 7.489, 20.66], [0.794, 5.056, 24.82], [2.462, 0.455, 19.155], [6.037, 2.207, 22.815], [2.924, 5.664, 19.752], [1.587, 2.688, 15.432], [3.377, 3.443, 14.004], [8.197, 6.026, 13.301], [4.515, 4.059, 17.285], [4.16, 6.303, 15.835], [0.185, 2.55, 16.517], [2.253, 4.292, 16.012], [5.653, 1.635, 15.931], [6.438, 7.462, 16.238], [2.484, 3.229, 19.083], [4.076, 4.571, 15.661], [3.592, 8.964, 15.729], [9.601, 5.374, 14.167], [8.401, 2.865, 12.549], [9.42, 9.254, 19.639], [4.947, 8.057, 16.928], [4.829, -0.52, 17.385], [-0.467, 0.869, 18.875], [0.798, -0.598, 19.354], [6.32, 0.008, 19.447], [6.758, 6.726, 12.132], [8.14, -0.016, 18.775], [4.27, 0.396, 15.81], [4.633, 0.002, 14.04], [2.823, 1.495, 16.048], [9.599, 3.697, 19.058]]}, "run_times": ["melt and quench of 2 cells with the learned potential PET-MAD, 64 runs (170 atoms): 3,708 to 6,446 s each on 4 vCPUs (AMD EPYC).", "r²SCAN relaxation, 128 runs (170 atoms): 111 to 1,023 s each on 16 vCPUs (AMD EPYC, Intel Xeon).", "HSE06 single point, 4 runs (170 atoms): 633 to 946 s each on 16 vCPUs (AMD EPYC, Intel Xeon)."]}